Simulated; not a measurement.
{"formula": "Ag2Au2Ga", "space_group": "Cmcm", "property": "Bader charges", "method": {"name": "r²SCAN, with Bader's analysis of the density", "program": "our DFT code", "known_error": "In our tests on over 100 crystals, our DFT code's and VASP's mean charges of an element differed by 0.01 e in the median, and by about 0.3 e at most, in perchlorates, where our DFT code's match a calculation with all the electrons."}, "notes": ["A Bader charge is not an oxidation state: in a salt it's usually smaller, and in an alloy it also counts how the atoms share the space.", "Our own script averages the atoms' charges, and gives any maximum of the density on a bond between two like atoms of a non-metal or metalloid to those atoms.", "Electrons between the atoms, as in an electride, count as an atom's unless the density has a maximum there.", "The values leave out spin–orbit coupling."], "structure": {"cell": {"a": 4.71, "b": 13.394, "c": 5.65}, "sites": [["Ag", "4a", 0, 0, 0], ["Ag", "4c", 0, 0.197, 0.25], ["Au", "4c", 0, 0.5877, 0.25], ["Au", "4c", 0, 0.8106, 0.25], ["Ga", "4c", 0, 0.3967, 0.25]], "relaxed_in": "r²SCAN", "starting_structure": "a calculated one from the Alexandria database"}, "values": {"mean_charges_e": {"Ag": 0.16, "Au": -0.48, "Ga": 0.63}, "mean_basin_volumes_Å3": {"Ag": 16.5, "Au": 21.2, "Ga": 13.6}}, "ground_state": {"method": "r²SCAN", "program": "our DFT code", "energy_above_hull_meV_per_atom": 65, "magnetic_order": "none"}, "run_times": {"this_property": ["Our DFT code, r²SCAN single point with Bader charges (10 atoms, 480 k-points): 52 s on 4 vCPUs (Intel Xeon)."]}}